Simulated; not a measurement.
{"property": "capture of carriers at a defect's level", "host": "4H-SiC", "formula": "SiC", "space_group": "P6_3mc", "defect": "B on a site of Si next to vanadium (V, which isn't a vacancy) on a site of Si", "symbol": "B_Si–V_Si", "level": "(-1/-2)", "lies_on": "the hexagonal site of Si and the quasi-cubic site of Si", "series": ["Capture at the levels of B_Si–V_Si in 4H-SiC", "Capture at the (-1/-2) level of B_Si in 4H-SiC, alone and with a neighbouring defect", "Capture at the (-1/-2) level of V_Si in 4H-SiC, alone and with a neighbouring defect"], "method": "Every value is calculated by DFT, and not measured, in our plane-wave PAW DFT code. Each is under its method's name: the screened hybrid HSE06; DD-r²SCAN, which is r²SCAN with a share of 1/ε∞ = 0.151 of unscreened exact exchange; the middle-range hybrid HISS; or plain r²SCAN, whose gap is too narrow. The cell has 160 sites, on r²SCAN's lattice, with a shifted 2×2×2 k-mesh and smooth cutoffs centred on 390 eV (HSE06, DD-r²SCAN, HISS and r²SCAN). Each charge's start came from a search of many sites, shapes and spins in r²SCAN and HSE06, on an earlier build. HSE06 relaxed those starts. To find two states that a downhill path joins, one charge's structure is then given the other charge and relaxed. Each method relaxed both states at those spins, and followed each along the line through the minima, with closed shells kept unpolarised. Lower electronic states were searched for at both minima's structures, and not at the other points. The points take a looser SCF tolerance than the default, which moved a test's energy by under 0.2 meV. Where the carrier leaves its orbital on the defect, the difference of the two curves is extended as a straight line. Levels have Kumagai and Oba's correction (Phys. Rev. B 89, 195205), and count from that method's own band edges. The ions beyond the cell are added, as a second vibration that a point charge displaces, to the relaxation energies, Huang–Rhys factors, light, barriers and cross-sections. Cross-sections follow Alkauskas, Yan and Van de Walle (Phys. Rev. B 90, 075202), on each method's anharmonic curves. All take HSE06's electron–phonon coupling with the bands within 26 meV of the edge, uncorrected for the cell's charge, and a point charge's Sommerfeld factor at HSE06's harmonic mean mass. That analysis is by our own code. There is no spin–orbit coupling, dispersion term, vibrational entropy or narrowing of the gap by vibrations.", "lab_check": {"result": "This kind missed most of the marks that were set before it was compared with measurements. Only its levels passed. The figures are HSE06's, mostly for Si, Ge and GaN, and no gate oxide or silicon nitride was checked.", "levels": "Passed in HSE06 and DD-r²SCAN, and missed in the other two. 55 of 57 were found, and missed by 0.13 eV on average (10% of the gap), and by up to 0.67. DD-r²SCAN's missed by 0.13, HISS's by 0.18 and r²SCAN's by 0.28. Differences within a host missed by 0.14 eV, which is 90% of their mean size, though those over 0.2 eV had the right sign in 93% of pairs. The only three in oxides (Ga₂O₃ and ZnO) were all about 0.4 eV too shallow (34 to 71% of their depth). HSE06's gaps of GaN and AlN are 8% too narrow, and the other hybrids' 5 to 16% too wide. Oxides' gaps may be further off.", "relaxation_energies": "Missed. 20 were too large by 0.17 eV on average (53% of the measured mean), as an offset and not a factor, and the other hybrids' were larger still. In GaN about 0.07 eV of that comes from how the measured ones are defined. Changes within a host were good to 28%, and those over 0.1 eV had the right sign in 96% of pairs. Ten phonon energies were 37% too low, largely as they leave out the ions beyond the cell.", "light": "Missed. All 16 energies were too low, by 0.45 eV on average (17%; DD-r²SCAN's missed by 12% and HISS's by 11%) and by up to 1.3 in ZnO, though changes over 0.2 eV within a host all had the right sign. Ten widths in GaN were within 11% on average, but their order was unreliable.", "cross_sections": "Missed badly. 30 of 44 got a value. The 16 that release under three times their relaxation energy were off by a median factor of 10, and by up to 10⁵. The other 14 were off by a median factor of about 6,000, and by up to 10¹⁰ or more, nearly all too low, as were all 7 at attractive centres.", "barriers": "Missed. The cross-sections' own had a value for only 11, which missed by 0.02 eV on average, or as much as their size. Of the 16 classical barriers on the curves, 8 were under 0.1 eV, and the rest were 0.12 to 2.3 eV. So a high barrier or a small cross-section here doesn't show that the real capture is slow."}, "known_error": "A random sample, of 69 levels of 25 defects, was repeated in HSE06 in a cell about twice as large, at one k-point. In gaps over 2 eV the levels moved by 0.3% of the gap on average, the relaxation energies by 1.5% of their mean and the barriers by 5% of theirs. In narrower gaps those were 1.3%, 7% and 27%, the last mostly in a few cases. Cross-sections typically moved under twofold, but at worst by over 10⁵ (in Ge). By the later, fuller set of those repeats, about one in nine distances between the minima, and one in seven Huang–Rhys factors, moved by 10% or more. Searching 26 crossings in all coordinates changed their barriers by about 20% of their mean, and lowered 5 by over 0.1 eV. In a small cell, VASP's HSE06 repeated 172 sums of the two relaxation energies to 0.3% of their mean in the wider gaps, and to 0.5% in the narrower. In one more it ended in another electronic state, and was 55% higher. A barrier that rests on an extended curve is rough. Searching 61 defects again, with three times the random moves, found a lower state at 7 of their 183 stable charges (4%).", "definitions": "Q is the mass-weighted distance along the straight line from the higher charge's minimum (x = 0) to the lower's (x = 1). A charge's relaxation energy is its energy at the other's structure above its own minimum. Its phonon energy is from the cell's curvature along Q about that minimum, and its Huang–Rhys factor counts the phonons in its relaxation. A barrier on the curves is the least classical energy at which the two states meet, with the carrier at its band's edge. Tunnelling or a crossing off the line can make a real activation energy far lower, and a repulsive centre's field adds to it. Marcus's is (released − λ)²/4λ, for the mean relaxation energy λ, where the two are within twofold. A capture is inverted if it releases more than the final charge's relaxation energy. Light's energies are vertical ones, between the level and that band's edge. They're given where they lie in the gap and both charges keep the carrier on the defect, and don't show that it glows. A width is at half height, for a Gaussian. It takes one vibration along the line for all those in the cell, and so is narrower than they would give wherever soft and stiff ones both take part. A cross-section is for direct capture by many phonons alone, into one final structure, and is the coefficient over √(3kT/m), with the density-of-states mass. It leaves out capture through excited or hydrogen-like states, other vibrations, Auger capture and light, so a real one can be far larger. The carrier is taken to be in its band, though many oxides trap holes by themselves. A host's atom between the sites, with an empty site beside it, has sometimes just swung aside by about 1 Å, with its bonds whole. A small v is a vacancy.", "notes_with_values_in_HSE06_unless_they_name_another_method": ["Some of these results are doubtful; see the notes after them."], "band_gap_eV": {"HSE06": 3.14, "DD-r²SCAN": 3.5, "HISS": 3.68, "r²SCAN": 2.61}, "level_above_valence_band_eV": {"HSE06": 2.46, "DD-r²SCAN": 2.54, "HISS": 2.5, "r²SCAN": 2.24}, "distance_between_the_minima_u½Å": {"HSE06": 0.66, "DD-r²SCAN": 0.66, "HISS": 0.68, "r²SCAN": 0.64}, "longest_move_of_an_atom_Å": {"HSE06": 0.07, "DD-r²SCAN": 0.07, "HISS": 0.08, "r²SCAN": 0.06}, "part_of_each_relaxation_energy_from_ions_beyond_the_cell_eV": 0.09, "states": [{"charge": -1, "net_spin_μB": 1, "structure_in_HSE06": "One B lies on a 4-fold site of Si, with 4 C at 1.73 to 1.79 Å. One V lies on a 4-fold site of Si, with 4 C at 1.95 to 2.02 Å. Those two atoms are 3.00 Å apart.", "relaxation_energy_eV": {"HSE06": 0.37, "DD-r²SCAN": 0.37, "HISS": 0.42, "r²SCAN": 0.33}, "phonon_energy_meV": {"HSE06": 75, "DD-r²SCAN": 75, "HISS": 78, "r²SCAN": 71}, "Huang_Rhys_factor": {"HSE06": 4.5, "DD-r²SCAN": 4.5, "HISS": 4.9, "r²SCAN": 4.1}}, {"charge": -2, "net_spin_μB": 2, "structure_in_HSE06": "One B lies on a 4-fold site of Si, with 4 C at 1.70 to 1.81 Å. One V lies on a 4-fold site of Si, with 4 C at 2.00 to 2.10 Å. Those two atoms are 2.97 Å apart.", "relaxation_energy_eV": {"HSE06": 0.37, "DD-r²SCAN": 0.37, "HISS": 0.42, "r²SCAN": 0.32}, "phonon_energy_meV": {"HSE06": 73, "DD-r²SCAN": 74, "HISS": 77, "r²SCAN": 69}, "Huang_Rhys_factor": {"HSE06": 4.6, "DD-r²SCAN": 4.6, "HISS": 5.1, "r²SCAN": 4.1}}], "electron_capture": {"reaction": "B_Si–V_Si(-1) + e⁻ → B_Si–V_Si(-2)", "centre": "repulsive", "energy_released_eV": {"HSE06": 0.68, "DD-r²SCAN": 0.97, "HISS": 1.18, "r²SCAN": 0.37}, "barrier_on_the_curves_eV": {"HSE06": 0.07, "r²SCAN": 0.0}, "Marcus's_barrier_eV": {"HSE06": 0.07, "DD-r²SCAN": 0.23, "HISS": 0.34, "r²SCAN": 0.0}, "emitted_light_eV": {"HSE06": 0.31, "DD-r²SCAN": 0.59, "HISS": 0.76}, "its_width_at_0_K_eV": {"DD-r²SCAN": 0.42, "HISS": 0.45}, "absorbed_light_that_frees_the_carrier_eV": {"HSE06": 1.05, "DD-r²SCAN": 1.34, "HISS": 1.6, "r²SCAN": 0.7}, "direct_multiphonon_cross_section_at_300_K_cm²": {"HSE06": 5.1e-18, "DD-r²SCAN": 1.1e-18, "HISS": 3.5e-19}, "its_range_among_the_hybrids_in_decades": 1.2, "in_HSE06": {"coupling_eV_per_u½Å": 0.11, "coupling_taken_at": "B_Si–V_Si(-1)", "Sommerfeld_factor_at_300_K": 0.014, "coefficient_at_300_K_cm³_per_s": 1e-10, "cross_section_cm²": {"150 K": 1.3e-18, "450 K": 1e-17}, "its_activation_energy_near_300_K_eV": 0.05}}, "hole_capture": {"reaction": "B_Si–V_Si(-2) + h⁺ → B_Si–V_Si(-1)", "centre": "attractive", "energy_released_eV": {"HSE06": 2.46, "DD-r²SCAN": 2.54, "HISS": 2.5, "r²SCAN": 2.24}, "barrier_rests_on_an_extended_curve_in": "HSE06, DD-r²SCAN, HISS and r²SCAN", "barrier_on_the_curves_eV": {"HSE06": "over 2.5", "DD-r²SCAN": "over 2.5", "HISS": "over 2.5", "r²SCAN": "over 2.5"}, "Marcus's_barrier_eV": {"HSE06": "over 2.5", "DD-r²SCAN": "over 2.5", "HISS": "over 2.5", "r²SCAN": "over 2.5"}, "emitted_light_eV": {"HSE06": 2.09, "DD-r²SCAN": 2.16, "HISS": 2.08, "r²SCAN": 1.91}, "its_width_at_0_K_eV": {"HSE06": 0.41, "DD-r²SCAN": 0.42, "HISS": 0.44, "r²SCAN": 0.39}, "absorbed_light_that_frees_the_carrier_eV": {"HSE06": 2.83, "DD-r²SCAN": 2.91, "HISS": 2.92, "r²SCAN": 2.56}, "doubts_on_the_cross_section": "In HSE06 the capture releases over three times its relaxation energy, where one vibration gives far too little, and other routes usually take over. An attractive centre often captures much faster through its hydrogen-like states.", "direct_multiphonon_cross_section_at_300_K_cm²": {"HSE06": "under 1e-24", "DD-r²SCAN": "under 1e-24", "HISS": "under 1e-24", "r²SCAN": "under 1e-24"}, "in_HSE06": {"coupling_eV_per_u½Å": 0.021, "coupling_taken_at": "B_Si–V_Si(-1)", "Sommerfeld_factor_at_300_K": 27.0}}, "agreement_between_methods": {"the_level_lies": {"in the gap's upper half": "HSE06, DD-r²SCAN, HISS and r²SCAN"}, "the_lower_barrier_on_the_curves_is": {"the electron's": "HSE06, DD-r²SCAN, HISS and r²SCAN"}, "the_electron's_capture_is": {"inverted": "HSE06, DD-r²SCAN, HISS and r²SCAN"}, "the_hole's_capture_is": {"inverted": "HSE06, DD-r²SCAN, HISS and r²SCAN"}, "range_of_λ_among_the_hybrids_as_percent_of_its_mean": 13}, "atoms_in_HSE06": {"orbital_that_takes_the_carrier": "By Löwdin's projections at x = 0.5 and one k-point, which can make like atoms differ, it has 84% on V1 (mostly d), and 1% on the half of the atoms that is furthest from the defect.", "bonds_and_near_distances_that_change_most_Å_from_-1_to_-2": ["C7–V1 2.021 → 2.097", "C5–V1 1.957 → 2.025", "C1–V1 1.947 → 1.999", "C6–V1 1.975 → 2.025", "Si1–C5 1.890 → 1.849", "C1–Si2 1.883 → 1.844"], "columns": "atom | place at x = 0, in Å from the defect's middle | move to x = 1, in Å | moments at x = 0 and 1, in μB | Bader charges likewise", "nearest_atoms": ["B1 | 0.76 0.45 -1.21 | 0.02 0.01 0.02 | 0.01 0.01 | 1.74 1.74", "V1 | -0.76 -0.45 1.21 | 0.00 0.02 -0.03 | 0.95 1.77 | 1.67 1.52", "C1 | 0.80 0.49 0.52 | 0.07 0.02 -0.01 | -0.01 0.00 | -2.37 -2.51", "C2 | 0.73 2.10 -1.79 | 0.00 0.01 0.00 | 0.00 0.00 | -2.70 -2.71", "C3 | 2.18 -0.40 -1.79 | 0.01 0.00 -0.01 | 0.00 0.00 | -2.70 -2.71", "C4 | -0.71 -0.40 -1.76 | -0.01 0.00 0.01 | 0.00 0.00 | -2.67 -2.66", "C5 | -0.80 -2.33 0.68 | 0.00 -0.05 -0.03 | -0.01 0.02 | -2.58 -2.71", "C6 | -2.41 0.49 0.67 | -0.07 0.02 -0.02 | 0.00 0.02 | -2.59 -2.71", "C7 | -0.81 -0.47 3.23 | 0.00 0.01 0.05 | 0.00 0.02 | -2.60 -2.72", "Si1 | -0.78 -2.21 -1.20 | 0.00 -0.01 0.01 | 0.00 0.01 | 2.83 2.84", "Si2 | 2.25 -0.44 1.28 | 0.01 0.01 -0.01 | 0.00 0.01 | 2.84 2.84"]}, "curves_in_HSE06": {"columns": "x | Q in u½Å | the cell's energy in eV above its own minimum, of B_Si–V_Si(-1) | of B_Si–V_Si(-2). Brackets mark a point that the curve leaves out, as one charge's electrons are changing their state there or before it, and a dash one that wasn't obtained.", "points": ["-2.85 | -1.88 | 2.611 | (4.018)", "-2.12 | -1.40 | 1.410 | 2.795", "-1.41 | -0.93 | 0.609 | 1.659", "-0.70 | -0.46 | 0.145 | 0.815", "0.00 | 0.00 | 0.000 | 0.281", "0.25 | 0.17 | 0.018 | 0.157", "0.50 | 0.33 | 0.072 | 0.070", "0.75 | 0.50 | 0.160 | 0.017", "1.00 | 0.66 | 0.282 | 0.000", "1.71 | 1.13 | (0.778) | 0.138", "2.48 | 1.64 | – | 0.595", "3.29 | 2.17 | – | 1.394", "4.14 | 2.74 | – | 2.593"]}, "host_crystal": {"primitive_cell_Å": ["3.0779 0.0000 0.0000", "-1.5390 2.6655 0.0000", "0.0000 0.0000 10.0772"], "supercell_matrix": [[0, 4, 0], [2, -1, -1], [-5, -2, 0]], "nearest_image_Å": 12.3, "means_over_directions_in_r²SCAN": {"optical_permittivity": 6.64, "static_permittivity": 10.0, "mean_longitudinal_optical_phonon_meV": 121}, "masses_of_one_band_and_valley_in_HSE06": {"electron": {"density_of_states": 0.35, "harmonic_mean": 0.34}, "hole": {"density_of_states": 1.6, "harmonic_mean": 0.68}}}, "notes_on_the_results": {"notes_with_values_in_HSE06_unless_they_name_another_method": ["In the search for starts this pair at -2 lay above its separated parts at every Fermi level, so there it isn't bound, and would last only while they can't move."]}, "run_times": ["HSE06 relaxation and search for lower electronic states in our DFT code, 3 runs (160 atoms): 25 to 40 s each on one H100.", "HSE06 in our DFT code: both charges' relaxations, the points of both curves, and the searches for lower electronic states (160 atoms): 262 s on one H100.", "HSE06 relaxation of the perfect supercell, and band edges in the primitive cell, in our DFT code (160 atoms): 12 s on one H200.", "HSE06 electron–phonon couplings with the band edges in our DFT code (160 atoms): 93 s on one H100.", "DD-r²SCAN in our DFT code: both charges' relaxations, the points of both curves, and the searches for lower electronic states (160 atoms): 280 s on one H100.", "DD-r²SCAN relaxation of the perfect supercell, and band edges in the primitive cell, in our DFT code (160 atoms): 15 s on one H100.", "HISS in our DFT code: both charges' relaxations, the points of both curves, and the searches for lower electronic states (160 atoms): 290 s on one H100.", "HISS relaxation of the perfect supercell, and band edges in the primitive cell, in our DFT code (160 atoms): 33 s on one H200.", "r²SCAN in our DFT code: both charges' relaxations, the points of both curves, and the searches for lower electronic states (160 atoms): 1,309 s on 32 vCPUs (AMD EPYC 9755).", "r²SCAN relaxation of the perfect supercell, and band edges in the primitive cell, in our DFT code (160 atoms): 17 s on 32 vCPUs (AMD EPYC)."]}